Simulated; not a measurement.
{"subject": "Segregation of Ti in place of Co to the coincidence interface of Si-terminated CoSi2(111) with Si-terminated 3C-SiC(111)", "series": ["Guests in place of Co at the coincidence interface of Si-terminated CoSi2(111) with Si-terminated 3C-SiC(111), in which the guest changes", "Ti in place of Co at the interfaces of CoSi2 (fluorite), in which the other material or the faces that meet changes"], "method": "Plane-wave PAW r²SCAN, at a cutoff of 510 eV, with no spin–orbit coupling, zero-point energy or entropy. The periodic cell has 212 sites and one guest for every 1.10 nm² of the interface, 11.3 Å from its images. Its size is fixed, and its second interface, whose atoms are held, is 12.5 Å away across the CoSi2. The learned potential PET-MAD proposed forms at the interface from 30 starts. r²SCAN relaxed 3 of those forms, mostly the likeliest to be lowest. The perfect crystal, in a cell of 96 sites, was searched likewise. Throughout, the perfect crystal included, the guest replaces one Co atom. It may prefer another sort of site, which isn't compared here. A guest beside a vacancy wasn't tried, and a large one may lie lower there. Nor was it tried on the sites of the SiC or inside that, where it may lie lower. Relaxations ran to 0.015 eV/Å, looser than the program's default, on 4 k-points with a Gaussian smearing of 0.25 eV. Each energy is a single point on 25 k-points, at a smearing of 0.15 eV, with a search for lower electronic states, extrapolated to no smearing. In those the program solves a few k-points and interpolates to the rest, which isn't its default, and the search's trials take a coarser mesh. The other cells' meshes are about as dense. The other methods are such single points on r²SCAN's lowest structures, scaled to their own volume of CoSi2: PBEsol (390 eV, lengths × 0.9993) and RPBE (390 eV, lengths × 1.0144). Neighbours are an element's atoms up to 1.25 times as far as its nearest. A segregation energy is a form's energy less that of the guest's lowest form in the perfect crystal, so a negative one means that the interface binds it. The perfect crystal's lowest form was also relaxed in r²SCAN in a cell of 324 sites. That changes its lowest energy by -0.12 eV in r²SCAN, and the segregation energies count from there. PBEsol and RPBE take r²SCAN's change. Whether the guest would dissolve or precipitate isn't tested.", "known_errors": "In our tests on 6 cases at interfaces, twice the area moved the lowest segregation energy by 0.04 eV on average (8% of the mean size, and at most 0.11 eV), and the change in the work of separation by 0.07 eV on average (8% of the mean size, and at most 0.18 eV). Harder searches on other potentials found a form over 0.05 eV lower, in the bulk or at the interface, in none of 20 random cases, and on the faces in 4 of 20. None of those tests had a compound wire or SiO2. ", "lab_check": "Too few measurements could be compared to pass or fail our segregation energies at interfaces. Against the only one, a loosely measured enthalpy at Al's interface with Al₂O₃, r²SCAN bound the guest too weakly, by 57% of the measured size.", "clean_interface": {"method": "r²SCAN", "surface_cells_of_wire_and_partner": [9, 13], "angle_between_their_shortest_lattice_vectors_deg": 13.9, "wire_strain_percent": 0, "partner_principal_strains_percent": [1.5, 1.5], "wire_thickness_A": 12.5, "partner_thickness_A": 10.2, "wire_atoms_in_a_full_layer": 27, "wire_atoms_added_at_the_interface": 0, "wires_outer_layers": [{"atoms": 27, "spacing_from_the_partners_first_layer_A": 2.81}], "pairs_across_the_interface": {"Co-C": {"shortest_A": 3.48}, "Co-Si": {"shortest_A": 2.53, "within_2.84_A": {"pairs_per_nm2": 5.4, "mean_A": 2.58}}, "Si-C": {"shortest_A": 2.94}, "Si-Si": {"shortest_A": 2.36, "within_2.66_A": {"pairs_per_nm2": 8.2, "mean_A": 2.46}}}, "a_layer_of_the_wire": "It has 3 planes, over which its values are means. The outermost plane is 2.18 Å from the partner's first layer.", "work_of_separation_J_m2": 2.98, "work_of_parting_one_layer_within_the_wire_J_m2": 3.09, "found_by": "learned potentials' searches over translations and the number of the wire's formula units, with the lowest forms relaxed in r²SCAN. The orientation and termination were chosen, and the interface was kept sharp."}, "doubts": ["Some of these results are doubtful; see the notes after them."], "in_the_perfect_crystal": [{"form": "off its site, with one Co site left empty 2.7 Å away", "r²SCAN": {"site_without_the_guest": {"neighbours": "8 Si at a mean 2.30 Å", "Voronoi_volume_A3": 10.6}, "guest_off_that_site_A": 2.69, "guest_to_neighbours_A": {"Si": [2.46, 2.46, 2.46, 2.46, 2.47, 2.47, 2.47, 2.47], "Co": [2.58, 2.6, 2.61, 2.61, 2.61]}, "guest_Voronoi_volume_A3": 11.0, "largest_move_of_the_host_A": 0.18, "guest_Bader_charge_e": 1.24, "guest_Hirshfeld_moment_muB": 0.0}, "PBEsol": {"guest_Hirshfeld_moment_muB": 0.0}, "RPBE": {"guest_Hirshfeld_moment_muB": 0.0}}], "at_the_interface": [{"form": "in place of Co, 0.8 Å from the plane", "such_places_per_nm2": 2.72, "r²SCAN": {"site_without_the_guest": {"neighbours": "7 Si at a mean 2.26 Å", "Voronoi_volume_A3": 11.5}, "guest_off_that_site_A": 1.15, "guest_to_neighbours_A": {"Si": [2.41, 2.46, 2.46, 2.67, 2.7, 2.7, 2.76, 2.8, 2.82], "C": [2.45]}, "guest_Voronoi_volume_A3": 15.0, "largest_move_of_the_host_A": 0.81, "guest_Bader_charge_e": 1.29, "guest_Hirshfeld_moment_muB": 0.0, "segregation_energy_eV": -0.55}, "PBEsol": {"guest_Hirshfeld_moment_muB": 0.0}, "RPBE": {"guest_Hirshfeld_moment_muB": 0.0}}, {"form": "in place of Co, 1.4 Å from the plane (the roomiest site)", "such_places_per_nm2": 2.72, "r²SCAN": {"site_without_the_guest": {"neighbours": "8 Si at a mean 2.37 Å", "Voronoi_volume_A3": 11.7}, "guest_off_that_site_A": 0.42, "guest_to_neighbours_A": {"Si": [2.45, 2.46, 2.48, 2.54, 2.63, 2.64, 2.74, 2.8, 2.94], "Co": [3.36, 3.46, 3.61, 4.03, 4.11, 4.17, 4.18]}, "guest_Voronoi_volume_A3": 14.6, "largest_move_of_the_host_A": 0.61, "guest_Bader_charge_e": 1.23, "guest_Hirshfeld_moment_muB": 0.0, "segregation_energy_eV": 0.21}}, {"form": "in place of Co, 1.2 Å from the plane (the tightest site)", "such_places_per_nm2": 2.72, "r²SCAN": {"site_without_the_guest": {"neighbours": "8 Si at a mean 2.33 Å", "Voronoi_volume_A3": 11.2}, "guest_off_that_site_A": 0.75, "guest_to_neighbours_A": {"Si": [2.41, 2.5, 2.53, 2.53, 2.63, 2.71, 2.71, 2.72], "C": [3.23, 3.62, 3.97], "Co": [3.27, 3.31, 4.06]}, "guest_Voronoi_volume_A3": 15.1, "largest_move_of_the_host_A": 0.86, "guest_Bader_charge_e": 1.21, "guest_Hirshfeld_moment_muB": 0.0, "segregation_energy_eV": 0.8}}], "lowest_form": {"segregation_energy_eV": {"r²SCAN": -0.55, "PBEsol": -0.7, "RPBE": -0.59}, "agreement": "The methods agree on the sign. In r²SCAN, PBEsol and RPBE the interface binds the guest. They span 0.15 eV, or 21% of the largest."}, "cohesion": {"method": "The cell is parted between its two materials by 13 Å of vacuum, with a dipole correction, and relaxed. The change in the work of separation is the guest's energy on the faces less that in its lowest form at the interface (Rice and Wang's measure), so a positive one strengthens it and a negative one embrittles it. This is ideal brittle parting, with no plasticity, and it matters only as far as the guest gathers there. r²SCAN relaxed 5 of the potential's forms on the faces. The two materials stay joined at the cell's second interface.", "lab_check": "This sort missed its lab check, of the sign of a guest's effect on adhesion. With the guest in the lowest form that counted on either face, r²SCAN (in some cases r²SCAN+rVV10) had the right sign in 12 of 13 cases where it lowers a measured adhesion, and in 6 of 11 where it raises one (3 of 11 before we found values on oxides' faces unsound, and stopped counting them). With the guest kept on the wire's face those were 9 of 13 and 9 of 11. Most of the measurements are loose, and a bare face can be far more reactive than a real one.", "doubts": ["Some of these results are doubtful; see the notes after them."], "with_the_guest_on_the_face_of_the_wire": {"form": "2.2 Å beneath the outermost plane of the face of CoSi2, with one Co site left empty 2.7 Å away", "r²SCAN": {"site_without_the_guest": {"neighbours": "7 Si at a mean 2.29 Å"}, "guest_off_that_site_A": 2.66, "guest_to_neighbours_A": {"Si": [2.45, 2.45, 2.45, 2.46, 2.46, 2.46, 2.52, 2.74], "Co": [2.61, 2.62, 2.63, 2.63, 2.64]}, "guest_Voronoi_volume_A3": 11.6, "largest_move_of_the_host_A": 0.78, "guest_Bader_charge_e": 1.27, "guest_Hirshfeld_moment_muB": 0.0, "change_in_work_function_eV": -0.29, "segregation_energy_eV": -0.66}, "PBEsol": {"guest_Hirshfeld_moment_muB": 0.0}, "RPBE": {"guest_Hirshfeld_moment_muB": 0.0}, "change_in_work_of_separation_eV_per_guest": {"r²SCAN": -0.11, "PBEsol": 0.15, "RPBE": 0.04}, "at_this_coverage": {"r²SCAN": {"J_m2": -0.02, "percent_of_the_clean_work": -0.5}}, "agreement": "The methods disagree on the sign. In r²SCAN it lowers the work of separation of the interface. In PBEsol it raises the work of separation of the interface. In RPBE the value is within 0.05 eV of zero. They span 0.26 eV, or 173% of the largest."}, "with_the_guest_on_the_face_of_the_other_material": {"form": "1.7 Å beyond the outermost plane of the face of SiC, with one Co site left empty on the other face", "r²SCAN": {"site_without_the_guest": {"neighbours": "7 Si at a mean 2.29 Å"}, "guest_to_neighbours_A": {"C": [2.36], "Si": [2.46, 2.49, 2.5]}, "largest_move_of_the_host_A": 0.18, "guest_Bader_charge_e": 1.07, "guest_Hirshfeld_moment_muB": 0.91, "change_in_work_function_eV": -1.01, "segregation_energy_eV": 0.07}, "PBEsol": {"guest_Hirshfeld_moment_muB": 0.74}, "RPBE": {"guest_Hirshfeld_moment_muB": 0.8}, "change_in_work_of_separation_eV_per_guest": {"r²SCAN": 0.62, "PBEsol": 0.89, "RPBE": 0.68}, "at_this_coverage": {"r²SCAN": {"J_m2": 0.09, "percent_of_the_clean_work": 3.0}}, "agreement": "The methods agree on the sign. In r²SCAN, PBEsol and RPBE it raises the work of this parting, which isn't the easiest. They span 0.27 eV, or 30% of the largest."}, "notes_on_the_results": {"doubts": ["In r²SCAN, PBEsol and RPBE, on the faces, the cell without the guest is magnetic, and the guest can change its moments."]}}, "structure": {"about": "The lowest form at the interface, relaxed in r²SCAN, in Å, from the guest outwards. The interface is normal to z.", "cell": [[11.276, 0.0, 0.0], [-5.638, 9.765, 0.0], [0.0, 0.0, 22.622]], "atoms": "Ti 0.00 0.00 0.00; Si 2.18 -1.01 -0.26; C 0.10 -0.01 2.45; Si -2.04 -1.35 -0.28; Si -0.26 2.43 -0.31; Si -1.25 -1.29 1.98; Si -0.33 1.80 1.98; Si 1.93 0.94 -1.64; Si -0.29 -2.17 -1.67; Si 1.88 -0.53 2.00; Si -1.85 1.30 -1.67; Si -0.13 0.05 -3.23; Co 1.58 -3.08 -0.83; Co 1.74 3.08 -1.03; Co -3.57 0.11 -0.93; C -2.06 2.21 2.52; C -0.71 -3.00 2.50; C -2.97 -0.74 2.53; Si -3.40 0.99 1.84; C 1.03 3.01 2.53; Si 1.02 -3.52 1.79; C 3.13 0.74 2.56; C 2.30 -2.30 2.53; Co 4.11 -0.06 -0.68; Si 2.76 2.50 1.89; Co -2.16 -3.50 -0.71; Co -2.07 3.61 -0.70; Si 3.68 2.13 -0.31; Si -0.18 -4.35 -0.33; Si -3.77 2.25 -0.32; Co 1.78 1.07 -3.89; Si 0.13 -0.02 4.42; Co -0.22 -2.10 -3.92; Co -1.97 1.18 -3.94; Si 3.68 -2.11 -1.78; Si -3.84 -2.19 -1.77; Si -0.16 4.43 -1.76; Si 1.70 -3.15 -3.19; Si 3.74 0.04 -3.14; Si -2.42 3.93 1.73; Si 1.71 3.29 -3.27; Si -2.05 -4.16 1.75; Si -2.07 -3.28 -3.18; Si -3.85 0.05 -3.23; Si -2.07 3.38 -3.16; Si 4.78 0.18 1.78; Si -4.31 -1.97 1.93; Si 1.69 -1.04 -4.78; Si 0.63 4.78 1.92; Si -0.10 2.21 -4.76; C -1.60 0.48 5.02; Si 4.02 -2.87 1.92; Si -2.06 -1.01 -4.80; Si -2.04 2.23 4.40; Si -2.92 -0.76 4.42; C 0.58 -1.77 5.02; Si 3.57 -3.98 -0.25; C 1.44 1.23 5.02; Si -0.71 -3.03 4.38; Si 1.03 2.99 4.42; Si 2.31 -2.30 4.42; Si 3.18 0.72 4.43; Co 3.59 -2.09 -4.02; C -5.16 1.47 2.41; Si -5.55 1.13 -1.70; Co -0.18 4.38 -3.99; Co -3.90 -2.12 -4.01; C 5.24 -1.55 2.55; C -2.43 -2.51 5.00; Si 6.01 -1.12 -0.19; C -0.71 3.47 5.03; Si -3.93 4.50 -1.69; C 3.60 -1.04 5.05; Si 3.61 2.20 -4.77; Si -0.20 -4.26 -4.76; Co 5.53 -3.18 -0.97; Si -3.88 2.25 -4.72; Si 1.71 1.14 -6.21; Si -0.22 -2.06 -6.22; C -4.17 4.47 2.39; Co -5.70 3.26 -0.75; Si -5.54 3.25 1.68; Si -2.05 1.08 -6.26; C -3.78 2.72 4.97; C -4.66 -0.27 4.99; Si -5.10 1.48 4.33; C -0.26 -4.78 4.97; C 4.51 -4.59 2.52; C 2.34 4.25 5.00; C 4.48 1.99 4.99; C 2.76 -4.06 4.99; Co -5.74 1.16 -3.97; Si 5.31 -1.54 4.42; Si -1.58 0.49 6.92; Co -3.94 4.44 -3.96; Si 5.49 -3.20 -3.27; Si 1.47 1.22 6.91; Si 0.59 -1.78 6.92; Si 3.59 -4.26 -4.77; Co 1.64 -0.97 -7.11; Si 5.50 -1.00 -4.81; Si -5.78 3.31 -3.17; Co -0.15 2.16 -7.07; Si -4.18 4.47 4.31; Co -2.09 -1.10 -7.13; Si 3.58 -2.02 -6.30; Si -0.21 4.35 -6.24; Si -2.41 -2.51 6.89; C -0.25 1.73 7.52; C -1.14 -1.24 7.54; Si -4.01 -2.08 -6.32; Si 4.50 -4.56 4.39; Si -0.68 3.48 6.92; C 1.89 -0.54 7.52; Si 3.63 -1.07 6.92; Si -0.29 0.06 -7.94; Co 3.49 2.27 -7.12; Co -0.26 -4.20 -7.10; C -3.34 0.97 7.50; Si -3.75 2.72 6.88; Si -4.63 -0.28 6.88; C 5.79 -3.30 5.00; Si 1.70 -3.16 -7.55; Co -3.96 2.22 -7.03; C 1.06 -3.54 7.52; C 2.79 2.46 7.51; Si -0.24 -4.78 6.88; Si 2.38 4.24 6.90; Si 2.78 -4.06 6.89; Si -2.04 3.25 -7.56; Si 7.19 -4.55 -0.28; C -7.25 3.81 2.43; Si -3.97 4.43 -6.22; Si -5.87 1.19 -6.24; Si 3.50 0.10 -7.94; C 7.52 -3.70 2.53; C -4.16 -2.03 7.43; Si 1.59 3.37 -7.94; Si -3.88 0.08 -7.91; C -2.43 3.96 7.52; Si -2.25 -3.26 -7.90; C -1.96 -4.26 7.50; C 0.66 4.72 7.54; Si -7.67 4.23 -1.72; C 4.92 0.18 7.54; C 4.10 -2.83 7.51; Co 3.57 -4.29 -7.09; Co 5.44 -0.89 -7.15; Si -7.21 3.76 4.34; Si 7.54 -3.75 4.40; Si 1.49 -0.86 -9.38; Si -0.23 1.73 9.40; Si -1.13 -1.20 9.46; Si 5.82 -3.31 6.89; Si 1.93 -0.56 9.40; Si -0.27 2.26 -9.38; Si -2.13 -1.27 -9.40; Co -7.70 4.37 -4.01; Si 7.32 -4.28 -4.81; C -5.46 3.23 7.52; Si -6.76 1.96 6.90; Si 5.30 -3.01 -7.92; Si -3.36 0.93 9.41; C 0.22 0.03 10.09; Si -5.86 3.36 -7.53; Si 1.11 -3.53 9.42; Si 2.83 2.45 9.40; Si 3.31 2.23 -9.38; Co 1.27 -3.17 -9.69; Si -0.57 -4.39 -9.36; Si -3.87 2.20 -9.36; Si -4.13 -2.05 9.29; Co -0.41 0.03 -10.36; C -2.00 2.15 9.95; C -0.60 -2.93 9.98; C -2.95 -0.78 10.02; Si -2.39 3.92 9.42; Si -1.93 -4.20 9.41; C 2.45 -2.31 9.95; C 1.13 2.91 10.09; Co -2.15 3.60 -9.69; Si 0.75 4.70 9.46; C 3.18 0.68 10.09; Si 4.91 0.12 9.46; Si 4.19 -2.87 9.41; Si 3.34 -3.95 -9.36; Si 5.48 -0.70 -9.40; Co -3.57 0.08 -10.32; Co 3.49 0.14 -10.36; Co 7.13 -4.24 -7.15; Si -7.83 4.45 -6.30; Co 1.45 3.46 -10.36; Si -0.52 -2.45 -10.81; Si 1.51 1.21 -10.99; Si -2.05 1.70 -10.86; Co -2.56 -3.60 -10.32; C -5.12 1.45 9.98; Si -5.46 3.23 9.42; Si 2.87 -2.12 -10.86; C 5.46 -1.66 10.02; C -4.13 4.46 10.06; Co -5.86 3.18 -9.69; Co 5.03 -2.63 -10.32; Si -4.13 -2.05 -10.88; Si -0.64 4.79 -10.81; C 4.62 -4.66 9.98; Si -5.58 1.28 -10.81; Si -4.13 4.46 -10.63; Si 6.82 -4.17 -9.40; C -7.19 3.78 9.95; C 7.66 -3.70 10.02; Si -7.56 4.05 -10.86"}, "notes_on_the_results": {"doubts": ["A form that counts at the interface moves three or more of the host's atoms by over 0.6 Å in this narrow cell, so its energy may depend on the coverage. "]}, "run_times": ["relaxations with the learned potential PET-MAD, which propose the guest's sites, 3 runs (96 to 212 atoms): 139 to 479 s each on 16 vCPUs (AMD EPYC).", "r²SCAN relaxation, 10 runs (96 to 212 atoms): 70 to 989 s each on 8 vCPUs (AMD EPYC, Intel Xeon).", "r²SCAN single point, with a search for lower electronic states, in the DFT code, 4 runs (96 atoms): 340 to 1,983 s each on 8 vCPUs (AMD EPYC, Intel Xeon).", "PBEsol stresses of the perfect crystal, for its lattice, in the DFT code (3 atoms): 6 s on 16 vCPUs (AMD EPYC).", "PBEsol single point, with a search for lower electronic states, in the DFT code, 2 runs (96 atoms): 176 to 219 s each on 8 vCPUs (AMD EPYC, Intel Xeon).", "RPBE stresses of the perfect crystal, for its lattice, in the DFT code (3 atoms): 6 s on 16 vCPUs (AMD EPYC).", "RPBE single point, with a search for lower electronic states, in the DFT code, 2 runs (96 atoms): 163 to 390 s each on 8 vCPUs (AMD EPYC, Intel Xeon).", "r²SCAN single point, with a search for lower electronic states, in the DFT code, 4 runs (212 atoms): 799 to 862 s each on 16 vCPUs (AMD EPYC).", "PBEsol single point, with a search for lower electronic states, in the DFT code, 4 runs (212 atoms): 24 to 40 s each on one H100.", "PBEsol single point, with a search for lower electronic states, in the DFT code (212 atoms): 337 s on 16 vCPUs (AMD EPYC).", "RPBE single point, with a search for lower electronic states, in the DFT code, 4 runs (212 atoms): 25 to 55 s each on one H100.", "RPBE single point, with a search for lower electronic states, in the DFT code (212 atoms): 403 s on 16 vCPUs (AMD EPYC).", "r²SCAN relaxation (212 atoms): 798 s on 16 vCPUs (AMD EPYC).", "r²SCAN relaxation, 13 runs (212 to 324 atoms): 19 to 49 s each on one H100.", "r²SCAN single point, with a search for lower electronic states, in the DFT code, 2 runs (212 atoms): 37 to 103 s each on one H200.", "r²SCAN relaxation (212 atoms): 20 s on one H200.", "r²SCAN single point, with a search for lower electronic states, in the DFT code, 8 runs (212 to 324 atoms): 37 to 95 s each on one H100.", "PBEsol single point, with a search for lower electronic states, in the DFT code (212 atoms): 22 s on one H200.", "RPBE single point, with a search for lower electronic states, in the DFT code (212 atoms): 21 s on one H200."]}